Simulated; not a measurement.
{"formula": "Sc3Ni2Ga9", "space_group": "Immm", "property": "Bader charges", "method": {"name": "r²SCAN, with Bader's analysis of the density", "program": "our DFT code", "known_error": "In our tests on over 100 crystals, our DFT code's and VASP's mean charges of an element differed by 0.01 e in the median, and by about 0.3 e at most, in perchlorates, where our DFT code's match a calculation with all the electrons."}, "notes": ["Sites are numbered by element in the order of the structure's list, and are given only where an element's atoms differ by 0.05 e or more.", "A Bader charge is not an oxidation state: in a salt it's usually smaller, and in an alloy it also counts how the atoms share the space.", "Our own script averages the atoms' charges, and gives any maximum of the density on a bond between two like atoms of a non-metal or metalloid to those atoms.", "Electrons between the atoms, as in an electride, count as an atom's unless the density has a maximum there."], "structure": {"cell": {"a": 3.989, "b": 9.581, "c": 11.695}, "sites": [["Sc", "2a", 0, 0, 0], ["Sc", "4i", 0, 0, 0.3152], ["Ni", "4h", 0, 0.2041, 0.5], ["Ga", "2d", 0.5, 0, 0.5], ["Ga", "8l", 0, 0.2851, 0.1292], ["Ga", "8l", 0, 0.3718, 0.3439]], "relaxed_in": "r²SCAN", "starting_structure": "a calculated one from the Alexandria database"}, "values": {"mean_charges_e": {"Sc": 1.51, "Ni": -0.59, "Ga": -0.37}, "charges_of_unlike_sites_e": {"Ga1": -0.3, "Ga2": -0.25, "Ga3": -0.52}, "mean_basin_volumes_Å3": {"Sc": 11.9, "Ni": 14.7, "Ga": 17.6}}, "ground_state": {"method": "r²SCAN", "program": "our DFT code", "energy_above_hull_meV_per_atom": 29, "magnetic_order": "none"}, "run_times": {"this_property": ["Our DFT code, r²SCAN single point with Bader charges (14 atoms, 375 k-points): 17 s on 16 vCPUs (AMD EPYC)."]}}